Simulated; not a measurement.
{"formula": "Rb3NbBr6", "space_group": "P2_1/c", "property": "magnetic ground state among collinear orders", "method": {"name": "r²SCAN+rVV10", "program": "dft", "known_error": "On insulators without a U in our tests, it told rightly whether a magnet has a net moment or is an antiferromagnet in 124 of 135, missed measured ordered moments by 0.4 μB on average, and gave an order to 9 of 22 that really have none. Its competing phases and elements may have used any of our builds. Put on one zero, their energies agreed within 0.13 meV per atom in nine of ten, but about one magnetic run in fifty ended in another state."}, "notes": ["The moments are spins alone, and a site's is that within a sphere whose radius is about 0.4 of its atom's shortest bond. That holds only a third to three quarters of a 4d or 5d ion's spin.", "Without a U, the gap in r²SCAN+rVV10 of a compound with moments on an open d shell can be several times too narrow."], "caution": "Some of these results are doubtful; see the notes after them.", "structure": {"cell": {"a": 7.52, "b": 8.43, "c": 13.545, "beta": 123.33}, "sites": [["Rb", "2a", 0, 0, 0], ["Rb", "4e", 0.298, 0.094, 0.7579], ["Nb", "2d", 0.5, 0, 0.5], ["Br", "4e", 0.1701, 0.0282, 0.2794], ["Br", "4e", 0.2536, 0.6567, 0.0513], ["Br", "4e", 0.4078, 0.2228, 0.0558]], "relaxed_in": "r²SCAN+rVV10", "starting_structure": "a calculated one from the Alexandria database"}, "values": {"magnetic_order": "antiferromagnetic", "kind_of_order_is_decided_in_this_method": false, "net_moment_μB_per_formula_unit": 0.0, "site_moments_μB": {"Nb": [1.36, -1.36]}, "list_of_orders": [{"order": "the ground state's order (spins opposed in none of the Nb–Nb pairs at 7.52 Å and all at 7.98 Å)", "energy_meV_per_magnetic_atom": -0.5}, {"order": "spins opposed in none of the Nb–Nb pairs at 7.52 Å and half at 7.98 Å", "energy_meV_per_magnetic_atom": -0.5}, {"order": "spins opposed in all of the Nb–Nb pairs at 7.52 Å and half at 7.98 Å", "energy_meV_per_magnetic_atom": -0.5}, {"order": "spins opposed in all of the Nb–Nb pairs at 7.52 Å and all at 7.98 Å", "energy_meV_per_magnetic_atom": -0.3}, {"order": "parallel spins", "energy_meV_per_magnetic_atom": 0}]}, "ground_state": {"method": "r²SCAN+rVV10", "program": "dft", "energy_above_hull_meV_per_atom": 44}, "notes_on_the_results": {"notes": ["By their coarse meshes of k-points, the list's energies can be several meV off.", "The magnetic order is undecided, since the lowest states are too close to rank with confidence. One of them has a net moment of 2.0 μB per formula unit, and the values are for another. Spins are parallel out to 7.52 Å, and opposed in all of the Nb–Nb pairs at 7.98 Å and in all at 8.01 Å. The spins form alternating (001) layers, 5.7 Å apart. With its spins parallel, the net moment is 2.00 μB per formula unit, which counts the spin outside the spheres too. The spins lie 7.5 Å or more apart and hardly couple, so they would be paramagnetic at all but the lowest temperatures.", "This is the lowest state found from seven collinear starts. The list's distances and energies, per Nb, are from rougher runs with fewer k-points, on the structure relaxed from parallel spins. With the full k-points, and relaxed only where that promised a gain, this state lies 0.5 meV per Nb below parallel spins. Relaxing this order promised next to no gain, so its structure is the one to which the parallel start relaxed. The gap depends on the order: in r²SCAN+rVV10 and on the same k-points, another state, with a net moment of 2.0 μB per formula unit, has a gap that is 0.09 eV narrower. The list leaves out further states, from −0.1 up."]}}